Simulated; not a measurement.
{"formula": "KBa2Al2F11", "space_group": "I4/mmm", "property": "relaxed structure and formation energy", "method": {"name": "r²SCAN", "program": "dft", "known_error": "On oxides and halides in our tests, it missed measured formation enthalpies by 0.07 eV per atom and volumes by 1% on average. Its competing phases and elements may have used any of our builds. Put on one zero, their energies agreed within 0.13 meV per atom in nine of ten, but about one magnetic run in fifty ended in another state."}, "notes": ["A learned potential took the relaxation's first steps, and DFT finished it. No distortion of lower symmetry was looked for, except any that an order of spins or orbitals brings, so the crystal may be unstable against one.", "The hull is built from a list of measured and predicted phases of these elements, in the same method. Most of those were relaxed by a learned potential and then loosely by DFT, which in a few left the potential's cell as it was.", "A label such as F1 counts that element's sites, in the structure's order.", "The formation energy is relative to bcc K, bcc Ba, fcc Al and F₂ molecules.", "Our list of phases has no other structure of this formula, so none was compared.", "The gap of a halide in r²SCAN is typically 25 to 35% too narrow, by our tests."], "structure": {"cell": {"a": 5.802, "c": 14.756}, "sites": [["K", "2a", 0, 0, 0], ["Ba", "4d", 0, 0.5, 0.25], ["Al", "4e", 0, 0, 0.38], ["F", "2b", 0, 0, 0.5], ["F", "4e", 0, 0, 0.255], ["F", "16m", 0.2199, 0.2199, 0.3738]], "relaxed_in": "r²SCAN", "before_relaxation": {"source": "a calculated one, made by putting other elements into a structure from the Materials Project or the Crystallography Open Database and relaxing it with the learned potential PET-OMat", "space_group": "I4/mmm", "cell": {"a": 5.906, "c": 14.968}, "sites": [["K", "2a", 0, 0, 0], ["Ba", "4d", 0, 0.5, 0.25], ["Al", "4e", 0, 0, 0.38], ["F", "2b", 0, 0, 0.5], ["F", "4e", 0, 0, 0.2551], ["F", "16m", 0.2188, 0.2188, 0.3735]]}}, "values": {"formation_energy_eV_per_atom": -3.943, "energy_above_hull_meV_per_atom": 16, "cohesive_energy_eV_per_atom": 5.3, "band_gap_eV": 8.26, "gap_is_direct": true, "least_direct_gap_eV": 8.26, "density_g_per_cm3": 3.86, "volume_Å3_per_atom": 15.52, "magnetic_order": "none", "dimensions_of_bonding": 3, "is_polar": false, "nearest_neighbours_Å": {"Al–F": 1.77, "Ba–F": 2.76, "K–F": 2.96}, "neighbours": {"K": "8 F at 2.96 Å [KF₈ cube]", "Ba": "12 F (8 at 2.76 and 4 at 2.90 Å) [BaF₁₂ cuboctahedron]", "Al": "6 F (1 at 1.77, 4 at 1.81 and 1 at 1.85 Å) [AlF₆ octahedron]", "F1": "2 Al at 1.77 Å (180° apart)", "F2": "1 Al at 1.85 Å and 4 Ba at 2.90 Å", "F3": "1 Al at 1.81 Å, 2 Ba at 2.76 Å and 1 K at 2.96 Å"}, "shortest_distances_of_other_pairs_Å": {"Ba–Al": 3.48, "Al–Al": 3.54}, "lowest_mixture_of_other_formulas": [{"formula": "KBaAlF6", "space_group": "P6_3mc", "share_of_atoms": 0.562, "formation_energy_eV_per_atom": -3.874, "structure_is_from": "our own calculations"}, {"formula": "BaAlF5", "space_group": "P2_12_12_1", "share_of_atoms": 0.438, "formation_energy_eV_per_atom": -4.069, "structure_is_from": "the Materials Project"}], "energy_above_that_mixture_meV_per_atom": 16}, "notes_on_the_results": {"notes": ["Through its 12 F, Ba shares faces with 4 Ba and 4 Al, and corners with 4 Ba. Through its 6 F, Al shares faces with 4 Ba, and a corner with 1 Al (Al–F–Al 180°). That count leaves out K.", "No moments survive from a start with parallel spins.", "The band gap is direct, at Γ. The valence bands are as high at the zone-boundary point k = (0, 0, 1), to within 0.01 eV. Here k is in the reciprocal axes of the conventional cell."]}, "run_times": {"relaxation_and_ground_state": ["The learned potential PET-MAD, first guess at the structure, which DFT may not use (16 atoms): 8 s on 4 vCPUs (AMD EPYC).", "r²SCAN single point, 2 runs (16 atoms): 12 s (32 k-points, spin-polarised) and 14 s (147 k-points) on 4 vCPUs (Intel Xeon).", "r²SCAN relaxation (16 atoms, 32 k-points, 5 steps): 11 s on 4 vCPUs (Intel Xeon).", "r²SCAN single point with band energies, 2 runs (16 atoms, 32 k-points): 10 s (bands at 6 k-points) and 20 s (bands at 40 k-points) on 4 vCPUs.", "Together these used 5.0 vCPU-minutes."]}}